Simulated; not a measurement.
{"formula": "Rb3SmCl6", "space_group": "P2_1/c", "property": "band gap", "method": {"name": "HSE06, without phonons or spin–orbit coupling", "program": "our DFT code"}, "notes": ["Real 4f levels can lie within the gap, and absorb light below it.", "Coordinates of k are in the reciprocal axes of the conventional cell.", "The remaining notes are on the crystal's structure and ground state.", "Sm is calculated as trivalent, with its 4f electrons held in the core, so their moment and levels are left out. Its PAW file is pslibrary's, regenerated with an added f projector that was set by agreement with VASP.", "Sm's empty 4f level may really lie below the conduction band, and narrow the gap."], "structure": {"cell": {"a": 7.552, "b": 8.245, "c": 12.907, "beta": 122.95}, "sites": [["Rb", "2a", 0, 0, 0], ["Rb", "4e", 0.211, 0.08, 0.7439], ["Sm", "2d", 0.5, 0, 0.5], ["Cl", "4e", 0.1568, 0.1708, 0.4488], ["Cl", "4e", 0.2651, 0.7251, 0.4249], ["Cl", "4e", 0.4019, 0.0582, 0.2694]], "relaxed_in": "r²SCAN+rVV10", "starting_structure": "a calculated one from the Open Quantum Materials Database"}, "values": {"band_gap_eV": 6.72, "gap_type": "indirect", "valence_top_at": "zone-boundary point k = (0.5, 0, 0)", "conduction_bottom_at": "Γ", "least_direct_gap_eV": 6.79, "least_direct_gap_at": "zone-boundary point k = (0.5, 0, 0)"}, "ground_state": {"method": "r²SCAN+rVV10", "program": "our DFT code", "energy_above_hull_meV_per_atom": 33, "band_gap_eV": 5.8, "magnetic_order_without_4f_moments": "none"}, "notes_on_the_results": {"notes": ["The remaining notes are on the crystal's structure and ground state.", "Another structure of this formula, one from the Materials Project in space group C2/c, lies 17 meV per atom below the crystal."], "on_the_method": {"known_error": "In our tests on 19 halides to which it gave over 6 eV, HSE06 was 2 eV narrower than the measured gap on average."}}, "run_times": {"this_property": ["Our DFT code, HSE06 single point with band energies (20 atoms, 8 k-points, bands at 5 k-points): 3.1 min on 16 vCPUs (Intel Xeon)."]}}